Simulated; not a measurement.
{"formula": "Ba2CaTe3", "space_group": "P-3m1", "property": "lattice thermal conductivity", "of": {"temperature_K": 300}, "method": {"name": "the phonons' Boltzmann equation with three-phonon, four-phonon and isotope scattering, and wave-like tunnelling between branches, on forces from r²SCAN+rVV10", "program": "The DFT code, phono3py 4.13 and FourPhonon 1.3, with our own scripts for the force constants", "known_error": "In our test of r²SCAN near 300 K on 44 crystals that are bonded in three dimensions, it lay typically 13% above single crystals' measured values and 50% above polycrystals', and one in ten was off by a factor of 2."}, "notes": ["Ba and Ca are ordered here on sites with like surroundings, over which a real sample may mix them at random. The conductivity is the ordered model's. Scattering by disorder is left out, so the disordered alloy's may be several times lower, above all where it mixes unlike masses.", "The conductivity is a mean over directions, for the perfect lattice as it is at 0 K, whether or not that survives to this temperature.", "The force constants were fitted to the forces in 124 randomly displaced supercells, with Born charges found by perturbation theory with r²SCAN.", "The strongest bonds set the cubic forces' share, which says little of a loosely held atom.", "The carriers' medians are weighted by the heat that each mode carries, and that of the free path needn't be the product of the other two. These medians follow whichever modes still carry the heat, so more scattering can raise them.", "Branches are counted from the lowest at each wavevector.", "The phonons' mesh has 2,023 wavevectors, and a listed mode's share of the heat is that of all its equivalent wavevectors together. The modes nearest Γ also stand for the longer waves that the mesh misses, so their shares, and those of the lowest frequencies, depend on the mesh.", "Tunnelling between branches is in the conductivity, and is left out of the shares of the heat and of the medians.", "An element's sites are numbered in the order in which the structure lists them.", "Wavevectors q are in the reciprocal axes of the conventional cell.", "The values leave out spin–orbit coupling.", "The remaining notes are on the crystal's structure and ground state.", "The gap in r²SCAN+rVV10 is typically 20 to 30% too narrow, by our tests.", "With spin–orbit coupling a gap in r²SCAN+rVV10 is usually too narrow, so it needn't be nearer the real one than the gap without."], "structure": {"cell": {"a": 4.797, "c": 11.804}, "sites": [["Ba", "2d", "1/3", "2/3", 0.3227], ["Ca", "1a", 0, 0, 0], ["Te", "1b", 0, 0, 0.5], ["Te", "2d", "1/3", "2/3", 0.8551]], "relaxed_in": "r²SCAN+rVV10", "starting_structure": "a calculated one from the Open Quantum Materials Database"}, "values": {"conductivity_W_per_m_K": 3.9, "conductivity_by_axis_W_per_m_K": {"a": 3.7, "b": 3.7, "c": 4.4}, "isotopically_pure_conductivity_W_per_m_K": 4.0, "conductivity_in_100_nm_grains_W_per_m_K": 2.8, "conductivity_by_axis_within_one_100_nm_grain_W_per_m_K": {"a": 2.7, "b": 2.7, "c": 3.0}, "frequency_below_which_heat_is_carried_in_100_nm_grains_cm-1": {"50%": 54, "90%": 91}, "percent_of_heat_by_the_lowest_three_branches_in_100_nm_grains": 48, "lattice_thermal_diffusivity_mm2_per_s": 3.7, "isochoric_heat_capacity_MJ_per_m3_K": 1.04, "heat_carriers": {"median_free_path_nm": 24, "median_speed_km_per_s": 1.6, "median_lifetime_ps": 14, "percent_of_heat_capacity_that_carries_half_the_heat": 5.3}, "frequency_below_which_heat_is_carried_cm-1": {"50%": 48, "90%": 88}, "percent_of_heat_by_frequency_cm-1": {"0 to 20": 17, "20 to 30": 10, "30 to 40": 12, "40 to 50": 14, "50 to 60": 13, "60 to 70": 12, "70 to 80": 6, "80 to 90": 8, "90 to 100": 4, "over 100": 4}, "percent_of_heat_by_branch": {"1": 22, "2": 19, "3": 17, "4": 8, "5": 8, "6": 7, "7 to 18": 19}, "modes_that_carry_the_most_heat": [{"branch": 2, "at": "q = (1/17, 0, 1/7)", "equivalent_wavevectors": 6, "frequency_cm-1": 10, "speed_km_per_s": 1.7, "lifetime_ps": 370, "percent_of_heat": 2.3}, {"branch": 3, "at": "q = (0, 0, 1/7)", "equivalent_wavevectors": 2, "frequency_cm-1": 13, "speed_km_per_s": 3.3, "lifetime_ps": 230, "percent_of_heat": 2.0}, {"branch": 1, "at": "q = (1/17, 0, 1/7)", "equivalent_wavevectors": 6, "frequency_cm-1": 10, "speed_km_per_s": 1.6, "lifetime_ps": 330, "percent_of_heat": 1.9}, {"branch": 1, "at": "q = (1/17, 1/17, 0)", "equivalent_wavevectors": 6, "frequency_cm-1": 13, "speed_km_per_s": 1.6, "lifetime_ps": 290, "percent_of_heat": 1.4}, {"branch": 3, "at": "q = (1/17, 0, 0)", "equivalent_wavevectors": 6, "frequency_cm-1": 17, "speed_km_per_s": 3.8, "lifetime_ps": 29, "percent_of_heat": 1.1}, {"branch": 3, "at": "q = (0, 1/17, 1/7)", "equivalent_wavevectors": 6, "frequency_cm-1": 21, "speed_km_per_s": 3.4, "lifetime_ps": 35, "percent_of_heat": 0.9}, {"branch": 1, "at": "q = (0, 1/17, 1/7)", "equivalent_wavevectors": 6, "frequency_cm-1": 11, "speed_km_per_s": 2.3, "lifetime_ps": 78, "percent_of_heat": 0.9}, {"branch": 1, "at": "q = (2/17, 1/17, 1/7)", "equivalent_wavevectors": 12, "frequency_cm-1": 21, "speed_km_per_s": 1.5, "lifetime_ps": 120, "percent_of_heat": 0.9}], "heat_capacity_weighted_anharmonic_linewidth_percent_of_frequency": 1.4, "cubic_forces_at_classical_thermal_displacements_percent_of_harmonic": 20, "four_phonon_percent_of_heat_carrying_phonons_scattering": 11, "tunnelling_percent_of_conductivity": 3}, "ground_state": {"method": "r²SCAN+rVV10", "program": "dft", "energy_above_hull_meV_per_atom": 24, "magnetic_order": "none"}, "notes_on_the_results": {"notes": ["The conductivity would be 15% higher without four-phonon scattering, and 2% lower in the relaxation-time approximation.", "Our own correction for the longest sound waves, which phono3py's mesh samples poorly, gives 5% of the conductivity.", "The grains' walls are taken to scatter every phonon. The conductivity in grains includes 0.10 W/(m K) of tunnelling, which was calculated again with the walls' scattering added to the modes' widths. The values by axis within one grain include tunnelling.", "By the fitted force constants, the lowest optical mode at Γ is 58 cm⁻¹, moving the atoms mostly perpendicular to c, with 63% of its kinetic energy on Ba and 37% on Te (37% on Te2); and the lowest mode of the waves that double the cell, at A, is 31 cm⁻¹, moving the atoms mostly perpendicular to c, with 54% of its kinetic energy on Ba and 46% on Te (30% on Te1 and 15% on Te2). Under 40 cm⁻¹ the fit can be off by tens of cm⁻¹, and can hide a weak instability. A mode can be low because its atoms are heavy, so these shares needn't show which atom is held most loosely.", "A separate calculation of its harmonic spectrum, by frozen waves, found no imaginary mode at its own wavevectors."]}, "run_times": {"this_property": ["Drawing of randomly displaced supercells: 1 s on 4 vCPUs (Intel Xeon).", "r²SCAN+rVV10 single point, 90 runs: from 7 s (18 atoms, 16 k-points) to 23 s (30 atoms, 20 k-points) on 16 vCPUs (AMD EPYC), summing to 16 min.", "r²SCAN+rVV10 single point, 38 runs: from 15 s (18 atoms, 2×2×2 k-mesh) to 32 s (24 atoms, 8 k-points) on 4 vCPUs, summing to 15 min.", "r²SCAN DFPT permittivity and Born charges with their ground state (6 atoms, 72 k-points, further k-points of its own for the field's response): 33 s on 4 vCPUs (Intel Xeon).", "phono3py and FourPhonon, phonon Boltzmann transport with three-phonon scattering and randomly sampled four-phonon processes, after a fit of force constants to given forces (6 atoms, 2,023 three-phonon q-points): 2.8 min on 16 vCPUs (AMD EPYC).", "Together these used 6.1 vCPU-hours."]}}